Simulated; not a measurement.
{"formula": "TiSeS", "space_group": "P2/m", "property": "plasma frequency and Fermi velocity", "method": {"name": "r²SCAN+rVV10", "program": "The DFT code and BoltzTraP2 26.3.1", "known_error": "In our tests on 28 metals, its plasma frequencies missed the measured ones by 13% in the median and were mostly too high, most of all in the magnets Fe and FeSn, at 1.7 and 2.6 times the measured."}, "notes": ["BoltzTraP2 interpolated the bands from 3294 irreducible k-points. The sums over the Fermi surface are at 300 K, without spin–orbit coupling. The plasma frequency is Drude's, unscreened. All electrons are taken to have one mean free path λ, which isn't calculated. Correlations that make electrons heavier are left out."], "caution": "Some of these results are doubtful; see the notes after them.", "values": {"plasma_frequency_eV": 1.11, "rms_fermi_velocity_1e5_m_per_s": 3.3, "resistivity_times_mean_free_path_1e-16_ohm_m2": 149, "lowest_plasma_frequency_eV": 0.44, "highest_plasma_frequency_eV": 1.38, "resistivity_times_mean_free_path_along_best_axis_1e-16_ohm_m2": 107, "resistivity_times_mean_free_path_along_worst_axis_1e-16_ohm_m2": 500}, "structure": {"cell": {"a": 6.017, "b": 3.469, "c": 5.955, "beta": 90.99}, "sites": [["Ti", "1a", 0, 0, 0], ["Ti", "1e", 0.5, 0.5, 0], ["Se", "2m", 0.329, 0, 0.7372], ["S", "2n", 0.1713, 0.5, 0.2295]], "relaxed_in": "r²SCAN+rVV10", "starting_structure": "a calculated one from the Open Quantum Materials Database"}, "ground_state": {"method": "r²SCAN+rVV10", "program": "dft", "energy_above_hull_meV_per_atom": 6, "magnetic_order": "none"}, "notes_on_the_results": {"notes": ["The plasma frequency is 1.38 eV along b, 1.27 at 2° from a and 0.44 at 2° from the normal to the ab plane, with a root mean square of 1.11. On their own k-mesh, these sums have 0.090 states per eV and atom at the Fermi level.", "The resistivity times λ is 107 × 10⁻¹⁶ Ω m² along b, 113 at 3° from a and 500 at 3° from the normal to the ab plane, with a harmonic mean of 149.", "In this method it has few carriers, whose number rests on a slight overlap of the bands, so these figures are only rough.", "The remaining notes are on the crystal's structure and ground state.", "The crystal lies 6 meV per atom above another structure of this formula, one from the Materials Project in space group P3m1."]}, "run_times": {"this_property": ["r²SCAN+rVV10 single point with band energies, 8 runs (6 atoms, 350 k-points): from 5 s (bands at 320 k-points) to 32 s (bands at 1,647 k-points) on 16 vCPUs, summing to 1.9 min.", "BoltzTraP2, band interpolation and Boltzmann transport, 3 runs (6 atoms, 6 bands): from 2 s (168 irreducible k-points) to 6 s (1,159 irreducible k-points) on 4 vCPUs (AMD EPYC), summing to 11 s.", "BoltzTraP2, band interpolation and Boltzmann transport (6 atoms, 6 bands, 3,294 irreducible k-points): 35 s on 32 vCPUs (AMD EPYC).", "Together these used 50 vCPU-minutes."]}}